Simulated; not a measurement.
{"material": "Im-3m Nb(110) on I4₁md NbAs(001)", "family": "joints between two conductors", "design": {"substrate": "NbAs", "film": "Nb", "fit": 1}, "method": "One abrupt interface between two stoichiometric slabs in vacuum, at 0 K, with the film strained to the substrate. Indices are on the axes of each space group's standard setting. Each crystal was relaxed beforehand in r²SCAN+rVV10 in VASP. The learned potential PET-MAD ranked its faces and endings, and with D3 chose the arrangement, and but for magnetic metals and some other magnets set the film's thinning and inner displacements and each slab's far face, which DFT holds as they are. On earlier builds of our DFT code (PAW, 480 eV, dipole correction), r²SCAN+rVV10 first relaxed up to 6 Å on each side of the interface, and the same atoms of each slab alone, for up to three pairs of endings. The reported pair is the one that then had the highest work of separation less the cost of its two cuts, which is the potential's less what the bare slabs gain in DFT. The (001) of NbAs is cut with its metal outermost. Wherever its bare slab's outer plane isn't yet wholly of As, the method starts that slab again with its outer bilayer slid and turned over, so that each Nb lies over an atom of As in the next bilayer, and each As over one of Nb. The film is then joined to the substrate again. PET-MAD, with D3, tries 48 placings of the two relaxed slabs as rigid bodies, and r²SCAN+rVV10 relaxes the best. That cell ends 0.73 J/m² below the first, so it's reported, and its positions from the learned potential are that placing's. In the reported joined cell, NbAs's outer plane is wholly of As. The other bare slab is the search's own, and may not be its lowest.", "check_against_measurements": {"summary": "The works were compared with published values for 30 pairs. The 6 pairs of solid elements, whose values rest on estimated surface energies, were 0.27 J/m² off (root mean square), but the 24 of a metal on a carbide, nitride or boride, mostly measured as liquid drops and then raised by 28% (the median by which the solid metals' calculated surface energies exceed their liquids' measured surface tensions), were 1.3 J/m² too high on average, and their differences hardly beat predicting none (1.15 against 1.26 J/m²). The work functions of 41 faces, nearly all of elements, were 0.31 eV off, and 0.11 eV too low on average. Works between other compounds, and the distance, are unchecked. About a fifth of the library was added after this comparison: most of its magnets, ordered alloys and semimetals, every crystal of over 24 atoms, and those with Pr, Nd or a noble gas.", "properties": {"work of separation": {"bar": "missed, with an error in a change of 1.18 J/m², against a bar of 0.45 and 1.44 for predicting no change", "least_change_taken_as_resolved": "1.45 J/m²"}, "contact potential": {"bar": "missed, with an error in a change of 0.41 eV, against a bar of 0.30 and 0.82 for predicting no change", "least_change_taken_as_resolved": "0.45 eV"}}}, "warnings": ["Nothing tests how far the two crystals would react in time, or whether this interface could be grown. Other faces, endings or oxygen contents can give very different values."], "caution": "Some of these results are doubtful; see the notes after them.", "substrate": {"formula": "NbAs", "space_group": "I4_1md", "lattice_lengths_A": [3.454, 3.454, 11.718], "face": "(001)", "cells_in_the_ending": 1, "outer_planes_before_relaxing": "Nb, As at 1.0 Å, Nb at 2.9 Å", "on_the_relaxed_bare_face": "each element's outermost atom lies at a depth of 0.0 Å for As and 1.0 Å for Nb", "bare_work_function_eV": 4.46}, "film": {"formula": "Nb", "space_group": "Im-3m", "lattice_lengths_A": [3.294, 3.294, 3.294], "face": "(110)", "cells_in_the_ending": 1, "outer_planes_before_relaxing": "Nb, Nb at 2.3 Å", "note": "The lattice lengths are the unstrained crystal's, and the bare levels the strained film's.", "bare_work_function_eV": 4.63}, "fit": "6 cells of Nb(110) on 4 of NbAs(001), with [1-10] along [1-10], in 47.7 Å² and 62 atoms; the film is strained by +4.8% and −1.2% in the plane and −2.7% along its normal", "values": {"work_of_separation_J_per_m2": 3.51, "shortest_distance_across_A": 2.57, "contact_potential_eV": 0.17}, "standard_errors": {}, "definitions": {"work_of_separation_J_per_m2": "The energy to part the interface into two relaxed slabs, with the film still strained.", "shortest_distance_across_A": "The shortest distance between an atom of the substrate and one of the film.", "contact_potential_eV": "The film's work function less the substrate's, on the bare faces that join."}, "search": ["the learned potential PET-MAD, with D3's dispersion, relaxed 32 placings, and has a work of separation of 4.90 J/m² for the first joined cell, against its own bare slabs", "NbAs ends, before relaxing and in one cell of its face, in Nb, As at 1.0 Å, Nb at 2.9 Å"], "other_endings": [], "bonding": "shortest distance across 2.57 Å (Nb–As, the film's atom first); contacts within 1.17 times their covalent radii and 0.7 Å of both atoms' shortest: Nb–As 21.0 per nm² at 2.57–2.80 Å, Nb–Nb 6.3 per nm² at 3.25–3.26 Å", "structure": {"cell_A": [[3.454, 3.454, 0.0], [-6.907, 6.907, 0.0], [0.0, 0.0, 34.56]], "symbols": "As Nb As Nb As Nb As Nb As Nb As Nb As Nb As Nb As Nb As Nb As Nb As Nb As Nb As Nb As Nb As Nb Nb Nb Nb Nb Nb Nb Nb Nb Nb Nb Nb Nb Nb Nb Nb Nb Nb Nb Nb Nb Nb Nb Nb Nb Nb Nb Nb Nb Nb Nb", "substrate_atoms": 32, "positions_from_the_learned_potential_A": [[-1.73, 5.17, 6.97], [0.0, 6.9, 7.89], [-3.45, 5.17, 9.89], [-1.73, 3.45, 10.86], [0.0, 6.9, 12.8], [-1.73, 5.17, 13.75], [-1.73, 8.63, 16.55], [-3.45, 6.9, 15.54], [-1.73, 8.63, 6.97], [-3.45, 6.9, 7.89], [-3.45, 8.63, 9.89], [-1.73, 6.9, 10.86], [-3.45, 6.9, 12.8], [-1.73, 8.63, 13.75], [-1.73, 5.18, 16.55], [-3.45, 10.36, 15.54], [-5.18, 8.63, 6.97], [-3.45, 10.35, 7.89], [0.0, 1.72, 9.89], [-5.18, 6.9, 10.86], [-3.45, 10.36, 12.8], [-5.18, 8.63, 13.75], [-5.18, 8.63, 16.55], [0.0, 3.45, 15.54], [1.72, 5.17, 6.97], [0.0, 3.45, 7.89], [0.0, 5.17, 9.89], [1.73, 3.45, 10.86], [0.0, 3.45, 12.8], [1.73, 5.18, 13.75], [1.73, 5.18, 16.55], [0.0, 6.9, 15.54], [-2.63, 7.81, 27.59], [-3.78, 8.96, 25.43], [-2.63, 7.81, 23.14], [-3.78, 8.96, 20.87], [-2.64, 7.81, 18.69], [-5.51, 7.24, 27.59], [0.25, 1.48, 25.43], [-5.51, 7.23, 23.14], [0.25, 1.48, 20.87], [-5.51, 7.23, 18.69], [1.98, 3.21, 27.59], [0.82, 4.36, 25.43], [1.97, 3.2, 23.14], [0.82, 4.36, 20.87], [1.97, 3.2, 18.69], [-0.9, 2.63, 27.59], [-2.05, 3.78, 25.43], [-0.91, 2.63, 23.14], [-2.06, 3.78, 20.87], [-0.9, 2.63, 18.69], [-0.33, 5.51, 27.59], [-1.48, 6.66, 25.43], [-0.33, 5.51, 23.14], [-1.48, 6.66, 20.87], [-0.33, 5.5, 18.69], [-3.21, 4.93, 27.59], [-4.36, 6.08, 25.43], [-3.21, 4.93, 23.14], [-4.36, 6.08, 20.87], [-3.21, 4.93, 18.69]], "relaxed_positions_A": [[-1.73, 5.17, 6.97], [0.0, 6.9, 7.89], [-3.45, 5.17, 9.89], [-1.73, 3.45, 10.86], [0.0, 6.9, 12.81], [-1.73, 5.18, 13.74], [-1.72, 8.63, 16.53], [-3.46, 6.89, 15.58], [-1.73, 8.63, 6.97], [-3.45, 6.9, 7.89], [-3.45, 8.63, 9.89], [-1.73, 6.9, 10.86], [-3.45, 6.9, 12.81], [-1.73, 8.63, 13.75], [-1.73, 5.17, 16.5], [-3.45, 10.35, 15.56], [-5.18, 8.63, 6.97], [-3.45, 10.35, 7.89], [0.0, 1.72, 9.89], [-5.18, 6.9, 10.86], [-3.45, 10.36, 12.8], [-5.18, 8.63, 13.75], [-5.18, 8.63, 16.51], [0.01, 3.46, 15.58], [1.72, 5.17, 6.97], [0.0, 3.45, 7.89], [0.0, 5.17, 9.89], [1.73, 3.45, 10.86], [0.0, 3.45, 12.81], [1.73, 5.18, 13.75], [1.73, 5.17, 16.54], [0.0, 6.9, 15.57], [-2.63, 7.81, 27.55], [-3.78, 8.96, 25.38], [-2.63, 7.8, 23.09], [-3.82, 8.92, 20.86], [-2.8, 7.66, 18.66], [-5.5, 7.23, 27.55], [0.25, 1.48, 25.38], [-5.51, 7.23, 23.09], [0.29, 1.5, 20.86], [-5.55, 7.09, 18.54], [1.98, 3.2, 27.55], [0.83, 4.35, 25.38], [1.98, 3.2, 23.09], [0.9, 4.43, 20.87], [2.01, 3.31, 18.53], [-0.9, 2.63, 27.55], [-2.05, 3.78, 25.38], [-0.9, 2.62, 23.09], [-2.02, 3.82, 20.86], [-0.75, 2.79, 18.67], [-0.32, 5.51, 27.55], [-1.48, 6.66, 25.38], [-0.33, 5.5, 23.09], [-1.51, 6.62, 20.85], [-0.18, 5.55, 18.52], [-3.2, 4.93, 27.55], [-4.35, 6.08, 25.38], [-3.2, 4.93, 23.09], [-4.43, 6.0, 20.87], [-3.32, 4.89, 18.51]], "largest_force_eV_per_A": 0.047}, "notes_on_the_results": {"warnings": ["The joined cell has rearranged, moving an atom of Nb in NbAs by 2.1 Å, and another search could end elsewhere.", "Alone, the slab of NbAs has rearranged, moving an atom of Nb by 2.1 Å, much as in the joined cell. Its bare levels are that slab's, and the work is measured against it.", "The new slab is one more start, and not a search of the face's reconstructions, and the second joined cell is one more placing. A lower joined cell would have a higher work, and could have another line-up and dipole. The comparison with measurements had each search's own bare slabs and joined cell, so it doesn't test a work that is found this way."]}, "run_times": ["structure search with the learned potential PET-MAD and D3 (62 atoms): 89 s on 16 vCPUs (AMD EPYC).", "r²SCAN+rVV10 relaxation of a slab in our DFT code, 3 runs (30 to 62 atoms): 56 to 83 s each on 16 vCPUs (AMD EPYC, Intel Xeon).", "r²SCAN+rVV10 single point of a slab in our DFT code, 3 runs (30 to 62 atoms): 44 to 168 s each on 16 vCPUs (AMD EPYC).", "r²SCAN+rVV10 single point of a slab in our DFT code, 2 runs (62 atoms): 90 to 183 s each on 16 vCPUs (AMD EPYC, Intel Xeon).", "r²SCAN+rVV10 single point of a slab in our DFT code, 3 runs (30 to 32 atoms): 43 to 97 s each on 8 vCPUs (AMD EPYC, Intel Xeon).", "r²SCAN+rVV10 relaxation of a slab in our DFT code, 2 runs (32 to 62 atoms): 125 to 129 s each on 8 vCPUs (AMD EPYC, Intel Xeon).", "search of a film's placings with the learned potential PET-MAD and D3 (62 atoms): 39 s on 16 vCPUs (Intel Xeon)."]}